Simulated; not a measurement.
{"formula": "Cs2Rb2OCl2", "space_group": "I4/mmm", "property": "orbital make-up of the electronic states", "method": {"name": "r²SCAN+rVV10, with Löwdin's projections of the states", "program": "our DFT code", "known_error": "In our tests on 61 crystals, our DFT code and VASP agreed within 0.05 eV on a centre and 1 point on a share nine times in ten, but another choice of orbitals often changes a share by 10 to 60% of itself, and typically moves a centre by 0.1 eV, or by 0.3 for an early metal's d and 0.7 for a metal's p."}, "notes": ["Our DFT code projects the states on free atoms' orbitals, made orthogonal by Löwdin's method, and our own script averages over energy, so counts and shares are approximate.", "A shell's centre is the mean energy of the middle 80% of its filled states, over all its element's atoms, and its marks are the means around their 10% and 90% points. Its count includes its share of the bonds, so a formally empty shell has one too.", "What a shell has below the lowest energy that is counted, as in the 2s bands of N, O and F, is left out, so its count can be short.", "Energies are from the valence-band top, and states are counted down to −12 eV, or −17 for Cs 5p and Rb 4p. A shell may have gaps between its marks, so its centre is a mean and needn't be a level. Weight in a distant band can pull a mark far out, and the centre too.", "The shares of the highest filled and the lowest empty state are means over any states that are degenerate with them. Those within 0.3 eV can differ, since a flatter band nearby can outweigh that state.", "The empty d shell of Cs isn't projected on, so the other atoms' shares take in part of that weight.", "These states are calculated without spin–orbit coupling, which would split Cs 5p and Rb 4p.", "The remaining notes are on the crystal's structure and ground state.", "The gap in r²SCAN+rVV10 is typically 20 to 30% too narrow, by our tests."], "caution": "Some of these results are doubtful; see the notes after them.", "structure": {"cell": {"a": 5.366, "c": 17.132}, "sites": [["Cs", "4e", 0, 0, 0.1591], ["Rb", "4c", 0, 0.5, 0], ["O", "2a", 0, 0, 0], ["Cl", "4e", 0, 0, 0.3693]], "relaxed_in": "r²SCAN+rVV10", "starting_structure": "a calculated one, made by putting other elements into a structure from the Materials Project or the Crystallography Open Database and relaxing it with the learned potential PET-OMat"}, "values": {"filled_shells": {"Cs 5p": {"electrons_per_atom": 5.9, "centre_eV": -9.62, "lower_mark_eV": -9.8, "upper_mark_eV": -9.2}, "Rb 4p": {"electrons_per_atom": 6.0, "centre_eV": -11.34, "lower_mark_eV": -11.6, "upper_mark_eV": -10.7}, "O 2p": {"electrons_per_atom": 5.5, "centre_eV": -0.58, "lower_mark_eV": -1.2, "upper_mark_eV": -0.1}, "Cl 3p": {"electrons_per_atom": 5.8, "centre_eV": -4.15, "lower_mark_eV": -4.3, "upper_mark_eV": -4.0}}, "shares_within_0.3_eV_of_the_valence_band_top_percent": {"O 2p": 91, "the rest": 9}, "shares_within_0.3_eV_of_the_conduction_band_bottom_percent": {"Cl 3p": 2, "O 2p": 1, "the rest": 98}, "shares_of_the_highest_filled_state_percent": {"O 2p": 93, "the rest": 7}, "shares_of_the_lowest_empty_state_percent": {"the rest": 100}}, "ground_state": {"method": "r²SCAN+rVV10", "program": "our DFT code", "energy_above_hull_meV_per_atom": 28, "magnetic_order": "none"}, "notes_on_the_results": {"notes": ["The highest energy at which Cs 5p holds most of the states is −9.09 eV, and the next band begins 4.70 eV above that. The highest energy at which Rb 4p holds most of the states is −10.69 eV, and the next band begins 0.75 eV above that.", "The rest of the states lies in shells that aren't named, such as most elements' outer s, or in no orbital, as between the atoms. At the conduction-band bottom it is so large that the named shells are a poor description. Most metals' empty p shells aren't projected on, so their neighbours' counts and shares take in part of that weight.", "The remaining notes are on the crystal's structure and ground state.", "Another structure of this formula, one from our own calculations in space group Pbam, lies 19 meV per atom below the crystal."]}, "run_times": {"this_property": ["Our DFT code, r²SCAN+rVV10 single point with density of states (7 atoms, 5×5×5 k-mesh, 11×11×11 k-mesh for the density of states): 14 s on 16 vCPUs (Intel Xeon)."]}}